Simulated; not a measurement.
{"formula": "SnVO(PO4)", "space_group": "P-1", "property": "magnetic ordering temperature, exchange couplings and magnons", "method": {"name": "r²SCAN+U (U = 1 eV on V) fit to collinear orders' energies, with a classical Monte Carlo", "program": "The DFT code and UppASD 6.0.2", "known_error": "On oxides and fluorides with a U it was mostly too low, and came within a quarter of the measured ordering temperature for 7 of 9 in our first test but only 1 of 11 in a second, where it gave 0.1 to 2 times the measured one, and it was far too high for a ferromagnetic iodide."}, "notes": ["These values belong to the calculated collinear order, which may well not be the real one, and another order would have others.", "The couplings are from the energies of collinear orders, with the relaxed crystal held. 24 runs were made, in cells of up to 32 atoms. The k-meshes have 24 to 48 points.", "The model leaves out anisotropy, which can hold a collinear order against a small gain.", "The Curie–Weiss temperature is much rougher than an ordering temperature, and can have the wrong sign where couplings compete.", "A coupling's neighbours are the number of such pairs that an atom of its first site has, on average.", "With the same couplings, quantum spins S would have mean-field and Curie–Weiss temperatures (S + 1)/S times as large as these classical ones.", "With a U the couplings and magnons may still be too strong. Classical spins order too low, which can hide that in the temperature.", "The values leave out spin–orbit coupling.", "The remaining notes are on the crystal's structure and ground state.", "In our tests on oxides, the gap in r²SCAN with a U missed measured ones by 0.5 eV on average, and was about as often too wide as too narrow.", "r²SCAN+U can choose the wrong magnetic order, or give one to a crystal that really has none."], "caution": "Some of these results are doubtful; see the notes after them.", "values": {"neel_temperature_K": null, "mean_field_temperature_K": null, "curie_weiss_temperature_K": 3.2, "model_keeps_the_order": false, "magnon_bandwidth_meV": null, "mean_spins_with_what_they_induce_μB": {"V": 2.0}, "chief_couplings": [{"pair": "V–V", "distance_Å": 3.08, "neighbours": 1, "spins": "opposed", "J_meV": -0.43}, {"pair": "V–V", "distance_Å": 4.9, "neighbours": 1, "spins": "opposed", "J_meV": 0.38}, {"pair": "V–V", "distance_Å": 4.92, "neighbours": 1, "spins": "opposed", "J_meV": 0.31}, {"pair": "V–V", "distance_Å": 5.27, "neighbours": 2, "spins": "parallel", "J_meV": 0.38}, {"pair": "V–V", "distance_Å": 5.42, "neighbours": 1, "spins": "opposed", "J_meV": -0.9}, {"pair": "V–V", "distance_Å": 6.58, "neighbours": 2, "spins": "parallel", "J_meV": 0.18}, {"pair": "V–V", "distance_Å": 7.05, "neighbours": 1, "spins": "opposed", "J_meV": 0.22}, {"pair": "V–V", "distance_Å": 7.44, "neighbours": 2, "spins": "parallel", "J_meV": 0.07}]}, "structure": {"cell": {"a": 5.269, "b": 6.575, "c": 6.868, "alpha": 112.88, "beta": 107.64, "gamma": 95.55}, "sites": [["Sn", "2i", 0.099, 0.2779, 0.0305], ["V", "2i", 0.3414, 0.8649, 0.741], ["P", "2i", 0.3249, 0.3074, 0.6037], ["O", "2i", 0.0695, 0.2632, 0.3957], ["O", "2i", 0.2635, 0.1661, 0.7259], ["O", "2i", 0.2774, 1.0031, 0.0377], ["O", "2i", 0.4079, 0.5639, 0.771], ["O", "2i", 0.4353, 0.7575, 0.4695]], "relaxed_in": "r²SCAN+U (U = 1 eV on V)", "starting_structure": "a calculated one from the Materials Project"}, "ground_state": {"method": "r²SCAN+U", "program": "dft", "energy_above_hull_meV_per_atom": 0, "magnetic_order": "antiferromagnetic", "kind_of_order_is_decided_in_this_method": false}, "notes_on_the_results": {"notes": ["They are fitted to E = −Σ J e·e over pairs of unit vectors, so a positive J favours parallel spins. There are 13 couplings, out to 7.4 Å, which take in those of longer bonds. Of the couplings, 5 are too small to tell from none, and taken as none. The fit has no separate term for one bond within that reach. The fit misses the energies by 0.07 meV per spin, where those energies span 2.6 meV per spin. So large a misfit could hide weak couplings that matter, so the results are rough.", "All of one atom's couplings add up to: V +1.66 meV. In such a sum each counts as positive where it favours this order. In the model, parallel spins lie 0.42 meV per spin above this order, with the structure held.", "Cooled in UppASD, the model ends in a spiral or canted state, 0.17 meV per spin below this order. That gain is 17.3% of the cooled state's energy. In that state the V–V pairs at 4.92 Å that are opposed in this order have a mean cosine of +0.96, and the V–V pairs at 6.58 Å that are parallel in this order have a mean cosine of −0.87.", "In a classical Monte Carlo (UppASD) the cooled state orders at 3.8 K, against 7.8 K in mean field. Since that state isn't the collinear order that was calculated, neither of its temperatures is given as a value.", "The remaining notes are on the crystal's structure and ground state.", "The magnetic order is undecided, since the lowest states are too close to rank with confidence.", "The gap depends on the order: in r²SCAN+U and on the same k-points, another state, with a net moment of 2.0 μB per formula unit, has a gap that is 0.32 eV narrower."]}, "run_times": {"this_property": ["r²SCAN+U single point, 24 runs (spin-polarised): from 10 s (16 atoms, 48 k-points) to 58 s (32 atoms, 30 k-points) on 16 vCPUs, summing to 9.0 min.", "UppASD, classical Heisenberg Monte Carlo temperature scan with the model's ground state (2 spins and 11 couplings per cell, supercells of some thousands of spins): 68 s on 16 vCPUs (Intel Xeon).", "Together these used 2.7 vCPU-hours."]}}